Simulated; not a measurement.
{"formula": "Cd3PCl3", "space_group": "Pnma", "property": "orbital make-up of the electronic states", "method": {"name": "r²SCAN+rVV10, with Löwdin's projections of the states", "program": "our DFT code", "known_error": "In our tests on 61 crystals, our DFT code and VASP agreed within 0.05 eV on a centre and 1 point on a share nine times in ten, but another choice of orbitals often changes a share by 10 to 60% of itself, and typically moves a centre by 0.1 eV, or by 0.3 for an early metal's d and 0.7 for a metal's p."}, "notes": ["Our DFT code projects the states on free atoms' orbitals, made orthogonal by Löwdin's method, and our own script averages over energy, so counts and shares are approximate.", "A shell's centre is the mean energy of the middle 80% of its filled states, over all its element's atoms, and its marks are the means around their 10% and 90% points. Its count includes its share of the bonds, so a formally empty shell has one too.", "In our tests against measurement (in arXiv:1505.05245 and arXiv:2007.11150), r²SCAN put the d states of Zn and Cd 1.6 to 3.2 eV too high.", "Energies are from the valence-band top, and states are counted down to −17 eV. A shell may have gaps between its marks, so its centre is a mean and needn't be a level. Weight in a distant band can pull a mark far out, and the centre too.", "The shares of the highest filled and the lowest empty state are means over any states that are degenerate with them. Those within 0.3 eV can differ, since a flatter band nearby can outweigh that state.", "The remaining notes are on the crystal's structure and ground state.", "The gap in r²SCAN+rVV10 is typically 20 to 30% too narrow, by our tests."], "caution": "Some of these results are doubtful; see the notes after them.", "values": {"filled_shells": {"Cd 4d": {"electrons_per_atom": 10.0, "centre_eV": -7.47, "lower_mark_eV": -7.8, "upper_mark_eV": -6.9}, "P 3p": {"electrons_per_atom": 4.5, "centre_eV": -1.0, "lower_mark_eV": -4.6, "upper_mark_eV": -0.2}, "Cl 3p": {"electrons_per_atom": 5.7, "centre_eV": -2.78, "lower_mark_eV": -4.6, "upper_mark_eV": -1.4}}, "shares_within_0.3_eV_of_the_valence_band_top_percent": {"P 3p": 61, "Cl 3p": 24, "Cd 4d": 4, "the rest": 10}, "shares_within_0.3_eV_of_the_conduction_band_bottom_percent": {"Cl 3p": 5, "P 3p": 3, "Cd 4d": 1, "the rest": 90}, "shares_of_the_highest_filled_state_percent": {"P 3p": 59, "Cl 3p": 25, "Cd 4d": 5, "the rest": 10}, "shares_of_the_lowest_empty_state_percent": {"Cl 3p": 3, "Cd 4d": 1, "P 3p": 1, "the rest": 95}}, "structure": {"cell": {"a": 13.053, "b": 7.916, "c": 6.973}, "sites": [["Cd", "4a", 0, 0, 0], ["Cd", "4c", 0.0863, 0.25, 0.4913], ["Cd", "4c", 0.2533, 0.25, -0.002], ["P", "4c", 0.0801, 0.25, 0.1422], ["Cl", "4c", 0.4173, 0.25, 0.8046], ["Cl", "8d", 0.1704, 0.0195, 0.6975]], "relaxed_in": "r²SCAN+rVV10", "starting_structure": "a calculated one from the Materials Cloud three-dimensional crystals database, as copied in the data set Massive Atomic Diversity"}, "ground_state": {"method": "r²SCAN+rVV10", "program": "our DFT code", "energy_above_hull_meV_per_atom": 6, "magnetic_order": "none"}, "notes_on_the_results": {"notes": ["The rest of the states lies in shells that aren't named, such as most elements' outer s, or in no orbital, as between the atoms. At the conduction-band bottom it is so large that the named shells are a poor description. Most metals' empty p shells aren't projected on, so their neighbours' counts and shares take in part of that weight."]}, "run_times": {"this_property": ["Our DFT code, r²SCAN+rVV10 single point with density of states (28 atoms, 48 k-points, 280-point k-mesh for the density of states): 78 s on 16 vCPUs (AMD EPYC)."]}}